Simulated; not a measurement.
{"formula": "MgMnGa2O6", "space_group": "R3", "property": "infrared spectrum", "method": {"name": "r²SCAN+U (U = 1.7 eV on Mn), from the harmonic vibrations at Γ and the Born charges, with those charges from Berry phases, and with the electronic permittivity in HSE06", "program": "dft", "known_error": "In our tests of r²SCAN on 200 measured infrared and Raman lines of 41 crystals, half of the frequencies were within 1.6% and nine in ten within 7%, soft ones worst, but no intensity was compared with a measurement; none of those tests was on a magnet."}, "notes": ["In our tests HSE06's electronic permittivity was 5% below the measured one in MnO, and 7 to 25% below PBEsol+U's in four oxides.", "By symmetry, the optical modes are 9A + 9E, seen in both Raman and infrared spectra.", "Only a few kinds of bond are examined in naming a mode's motion, so it may also stretch others.", "The magnetic order has less symmetry than the atoms, and the modes are averaged over its domains, so any splitting that it causes is left out.", "The lines are at their harmonic, transverse frequencies. Stability away from Γ wasn't calculated. Intensities are areas, averaged over directions and for a mole of the formula as it's written. A relative one has the largest as 100. Brackets give the direction of the field that is absorbed. Only the main shares of the kinetic energy are given.", "The remaining notes are on the crystal's structure and ground state.", "In our tests on oxides, the gap in r²SCAN with a U missed measured ones by 0.5 eV on average, and was about as often too wide as too narrow.", "r²SCAN+U can choose the wrong magnetic order, or give one to a crystal that really has none."], "values": {"infrared_active_lines": 18, "strongest_line_cm-1": 516, "its_intensity_km_per_mol": 3369, "total_intensity_km_per_mol": 7813, "highest_polar_longitudinal_frequency_cm-1": 740, "lines": [{"frequency_cm-1": 182, "symmetry": "A (∥ c)", "relative_intensity": 0, "raman_active": true, "kinetic_energy": "Ga 80%"}, {"frequency_cm-1": 224, "symmetry": "E (⊥ c)", "relative_intensity": 0, "raman_active": true, "kinetic_energy": "Ga 84%"}, {"frequency_cm-1": 239, "symmetry": "A (∥ c)", "relative_intensity": 16, "raman_active": true, "kinetic_energy": "Ga 56%, O 29%"}, {"frequency_cm-1": 285, "symmetry": "E (⊥ c)", "relative_intensity": 10, "raman_active": true, "kinetic_energy": "Ga 45%, O 28%"}, {"frequency_cm-1": 321, "symmetry": "E (⊥ c)", "relative_intensity": 5, "raman_active": true, "kinetic_energy": "O 90%"}, {"frequency_cm-1": 323, "symmetry": "A (∥ c)", "relative_intensity": 20, "raman_active": true, "kinetic_energy": "Mg 63%, O 29%"}, {"frequency_cm-1": 345, "symmetry": "E (⊥ c)", "relative_intensity": 19, "raman_active": true, "kinetic_energy": "Mg 53%, O 38%"}, {"frequency_cm-1": 406, "symmetry": "E (⊥ c)", "relative_intensity": 3, "raman_active": true, "kinetic_energy": "O 50%, Mn 22%, Mg 17%"}, {"frequency_cm-1": 423, "symmetry": "A (∥ c)", "relative_intensity": 0, "raman_active": true, "kinetic_energy": "O 50%, Mn 31%"}, {"frequency_cm-1": 454, "symmetry": "A (∥ c)", "relative_intensity": 0, "raman_active": true, "kinetic_energy": "O 91%"}, {"frequency_cm-1": 464, "symmetry": "E (⊥ c)", "relative_intensity": 14, "raman_active": true, "kinetic_energy": "O 86%"}, {"frequency_cm-1": 516, "symmetry": "E (⊥ c)", "relative_intensity": 100, "raman_active": true, "kinetic_energy": "O 74%, Mn 20%", "motion": "stretches Mn–O and Ga–O"}, {"frequency_cm-1": 524, "symmetry": "A (∥ c)", "relative_intensity": 18, "raman_active": true, "kinetic_energy": "O 92%", "motion": "stretches Ga–O"}, {"frequency_cm-1": 554, "symmetry": "A (∥ c)", "relative_intensity": 20, "raman_active": true, "kinetic_energy": "O 79%, Mn 18%", "motion": "stretches Mn–O"}, {"frequency_cm-1": 580, "symmetry": "E (⊥ c)", "relative_intensity": 4, "raman_active": true, "kinetic_energy": "O 96%"}, {"frequency_cm-1": 654, "symmetry": "E (⊥ c)", "relative_intensity": 2, "raman_active": true, "kinetic_energy": "O 96%", "motion": "stretches Ga–O"}, {"frequency_cm-1": 655, "symmetry": "A (∥ c)", "relative_intensity": 0, "raman_active": true, "kinetic_energy": "O 99%", "motion": "stretches Ga–O and Mn–O"}, {"frequency_cm-1": 684, "symmetry": "A (∥ c)", "relative_intensity": 0, "raman_active": true, "kinetic_energy": "O 99%", "motion": "stretches Ga–O"}]}, "structure": {"cell": {"a": 4.978, "c": 13.484}, "sites": [["Mg", "3a", 0, 0, 0], ["Mn", "3a", 0, 0, 0.4882], ["Ga", "3a", 0, 0, 0.2841], ["Ga", "3a", 0, 0, 0.7919], ["O", "9b", 0.0125, 0.7137, 0.3967], ["O", "9b", 0.0241, 0.3459, 0.5581]], "relaxed_in": "r²SCAN+U (U = 1.7 eV on Mn)", "starting_structure": "a calculated one from the Alexandria database"}, "ground_state": {"method": "r²SCAN+U", "program": "dft", "energy_above_hull_meV_per_atom": 26, "magnetic_order": "antiferromagnetic"}, "notes_on_the_results": {"notes": ["The Born charges, as means over directions and each element's atoms, are 2.36 for Mg, 3.71 for Mn, 3.32 for Ga and −2.12 for O. A line's dipole needn't follow from the mean Born charges, since their principal values run from 2.17 to 4.26 for Ga and from −3.23 to −1.32 for O."]}, "run_times": {"this_property": ["r²SCAN+U finite-difference Γ-point phonons with their ground state (20 atoms, 90 k-points, spin-polarised): 16 min on 16 vCPUs (AMD EPYC).", "r²SCAN+U single point with Berry-phase polarisation, 61 runs (20 atoms, 144 k-points, spin-polarised): 22 to 61 s each on 16 vCPUs, summing to 32 min.", "HSE06 single point (20 atoms, 24 k-points, spin-polarised): 38 s on 16 vCPUs (AMD EPYC).", "HSE06 DFPT permittivity and Born charges with their ground state (20 atoms, 24 k-points, further k-points of its own for the field's response, spin-polarised): 8.2 min on 16 vCPUs (Intel Xeon).", "Together these used 15 vCPU-hours."]}}